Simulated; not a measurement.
{"molecule": "CCl2I2", "what": "The cross section and rate for the ionisation of dichlorodiiodomethane by electrons, with its polarisability, in the gas", "formula": "CCl2I2", "about": "Each species is calculated as one molecule in vacuum, in its lowest form found. Molecules are chosen to fill series, and some have never been made.", "series": ["The ions of MCl2I2, in the gas", "The ions of CI2X2, in the gas", "The ions of CCl2X2, in the gas", "The ions of CClₙI2, in the gas", "The ions of CCl₄₋ₙIₙ, in the gas", "The ions of CCl2Iₙ, in the gas"], "method": {"structure": "The lowest form found of the neutral, a singlet, from starts that the learned potential OrbMol-v2 proposed. It was relaxed in ωB97X-D3(BJ), in PySCF.", "cross_section": "The binary-encounter-Bethe (BEB) model of Kim and Rudd (Phys. Rev. A 50, 3954), a formula with no fitted constant, on the binding and kinetic energies of Hartree–Fock orbitals from PySCF 2.15.1. Those are in def2-TZVP. The level with the largest share (92%) of the orbital that ωB97X-D3(BJ)'s ion lacks is moved to ωB97M-V's vertical ionisation energy, as is any that lies above that, and the others keep Hartree–Fock's energies, which are often too deep. The rates depend strongly on those levels, so they're rougher than the peak. It's the total over all the ions that a collision gives, but leaves out excitation followed by autoionisation. Orbitals of like energies are listed together. Atoms beyond Ne have that basis uncontracted, and SBKJC core potentials, after Huo and Kim (Chem. Phys. Lett. 319, 576). Ionisation from those cores is left out.", "on_G₀W₀'s_levels": "The same sum, on ωB97X-D3(BJ)'s orbitals in that basis, with their binding energies from PySCF's G₀W₀ (density-fitted, by analytic continuation), and with no level moved. Each estimates a band of the photoelectron spectrum, without spin–orbit coupling, though beyond about 20 eV a real band often breaks up into satellites. Levels that DFT puts deeper than 40 eV only keep DFT's energies, and are marked so. A level's make-up is Löwdin's, in the free atoms' orbitals.", "dipole_and_polarisability": "ωB97M-V without its VV10 term, in PySCF, with all electrons in x2c-TZVPPall and diffuse functions. The polarisability is the electronic part alone, from the dipole in small static fields."}, "checks_against_measurements": ["On 13 measured peak cross sections of main-group molecules (etchants, CO2 and halides of Si, Ga, Ge and Sn), BEB on Hartree–Fock's levels is off by a mean of 1.54 Å² (20.6%), and it misses the limits that were set beforehand (20% in values, 50% in their differences, and 85% of those with the right sign). Its mean signed error is -9.8%, and its largest is 3.71 Å². Its differences between related molecules are 38% off, and 10 of the 11 that are clearly not zero have the right sign. On those 13, BEB on G₀W₀'s levels is off by 22.7%, and misses the limits too. On 7 more (alcohols, oxides of nitrogen and C2H2), which are too few to judge, the two are off by 12.5% and 20.6%, or 16.1% and 19.5% with a rough value for SiMe4.", "The rates, and the cross sections away from the peak, aren't checked.", "On 240 measured photoelectron bands up to 20 eV, of 50 small closed-shell molecules with no metal (matched in order), G₀W₀ is off by a mean of 0.24 eV (1.6%) and at most 1.0 eV, which passes the limit of 3% that was set beforehand. On 58 measured first bands of closed shells, many with heavy atoms, G₀W₀ is off by a mean of 0.15 eV (1.3%) and at most 0.5 eV, which passes the limit of 3% that was set beforehand. Radicals' aren't checked.", "On 16 measured polarisabilities (of hydrides, halides, three metallocenes and OsO4), ωB97M-V is off by a mean of 0.31 Å³ (3.6%), which passes the limit of 6% that was set beforehand, as do its trends. It had no case like this one, so this counts as unchecked."], "vertical_ionisation_energy_eV": {"ωB97M-V": 9.4, "PBE0-D3(BJ)": 9.12, "r²SCAN-D4": 8.99, "B2GP-PLYP-D3(BJ)": 9.24, "CCSD(T)": 9.37}, "Hartree–Fock_orbitals_[binding_eV,kinetic_eV,electrons]": [[10.0, 15.1, 2, "moved to the ionisation energy"], [10.4, 15.6, 2], [10.7, 15.5, 2], [11.2, 15.0, 2], [11.6, 24.6, 2], [12.7, 25.4, 2], [13.3, 22.8, 2], [13.7, 22.6, 2], [16.3, 21.2, 4], [17.1, 26.2, 2], [21.4, 25.8, 2], [25.0, 11.8, 2], [26.6, 16.2, 2], [30.5, 16.2, 2], [33.4, 19.5, 2], [311.6, 436.5, 2]], "BEB_cross_section_Å²": {"10 eV": 0.135, "12 eV": 1.24, "15 eV": 3.95, "20 eV": 8.26, "30 eV": 13.6, "50 eV": 17.3, "70 eV": 17.5, "100 eV": 16.4, "200 eV": 12.3, "500 eV": 6.91, "1000 eV": 4.11}, "its_peak": {"eV": 62, "Å²": 17.6}, "BEB_rate_coefficient_for_Maxwellian_electrons_m³_per_s": {"kT = 2 eV": {"value": 6.5e-16, "with_the_methods'_highest_and_lowest_ionisation_energies": [6.5e-16, 7.3e-16]}, "kT = 3 eV": {"value": 5e-15, "with_the_methods'_highest_and_lowest_ionisation_energies": [5e-15, 5.4e-15]}, "kT = 5 eV": {"value": 3e-14, "with_the_methods'_highest_and_lowest_ionisation_energies": [3e-14, 3.1e-14]}, "kT = 10 eV": {"value": 1.4e-13, "with_the_methods'_highest_and_lowest_ionisation_energies": [1.4e-13, 1.4e-13]}}, "on_G₀W₀'s_levels": {"G₀W₀_levels_[binding_eV,kinetic_eV,electrons,make-up]": [[9.6, 15.5, 2, "98% I 5p"], [10.0, 16.4, 2, "88% I 5p"], [10.3, 16.8, 2, "82% I 5p"], [10.7, 15.4, 2, "89% I 5p"], [11.1, 24.6, 2, "61% Cl 3p, 29% I 5p"], [11.9, 24.5, 2, "87% Cl 3p"], [12.6, 22.3, 4, "82% Cl 3p"], [15.2, 21.7, 4, "33% Cl 3p, 30% C 2p"], [15.9, 26.6, 2, "57% Cl 3p, 27% C 2p"], [19.3, 27.4, 2, "27% I 5s, 25% Cl 3p"], [22.0, 12.0, 2, "81% I 5s"], [23.1, 15.3, 2, "54% I 5s"], [25.9, 16.4, 2, "79% Cl 3s, 20% C 2p"], [28.3, 20.3, 2, "51% Cl 3s, 31% C 2s"], [285.3, 436.0, 2, "100% C 1s", "DFT's"]], "BEB_cross_section_Å²": {"10 eV": 0.0844, "12 eV": 1.52, "15 eV": 4.66, "20 eV": 9.46, "30 eV": 15.3, "50 eV": 19.2, "70 eV": 19.3, "100 eV": 18.0, "200 eV": 13.4, "500 eV": 7.46, "1000 eV": 4.43}, "its_peak": {"eV": 60, "Å²": 19.4}, "BEB_rate_coefficient_for_Maxwellian_electrons_m³_per_s": {"kT = 2 eV": 7.7e-16, "kT = 3 eV": 5.9e-15, "kT = 5 eV": 3.5e-14, "kT = 10 eV": 1.6e-13}, "agreement": "Its first level, at 9.63 eV, is within 1% of ωB97M-V's vertical ionisation energy without its spin–orbit shift. Its peak is 11% above that on Hartree–Fock's levels, and its rate at kT = 3 eV is 17% above theirs."}, "in_ωB97M-V": {"dipole_moment_D": 0.52, "mean_polarisability_Å³": 16.1}, "atoms_in_ωB97X-D3(BJ)_Å": "C 0.000 0.000 0.000; Cl 1.437 -0.560 -0.841; Cl -1.174 0.589 -1.167; I -0.845 -1.607 1.109; I 0.526 1.572 1.334", "run_times": ["ωB97X-D3(BJ) relaxations of a neutral species, with its vibrations, and its single points in four functionals and with spin–orbit coupling, and its ions at that structure, its Hartree–Fock orbitals and its dipole in small fields, in PySCF (5 atoms): 470 s on 8 vCPUs (AMD EPYC).", "ωB97X-D3(BJ) single points of a neutral and its cation, with the neutral's Hartree–Fock orbitals and G0W0 levels, in PySCF (5 atoms): 109 s on 4 vCPUs (AMD EPYC)."]}